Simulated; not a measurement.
{"formula": "BeSe", "space_group": "P6_3mc", "property": "quasiparticle band gap", "method": {"name": "G₀W₀ from r²SCAN, without phonons or spin–orbit coupling, but for the values that name the coupling", "program": "dft", "known_error": "In our tests on 44 semiconductors without heavy atoms, none an oxide, G₀W₀ from r²SCAN missed the measured band gap by 0.15 eV on average, and was more often too wide."}, "notes": ["For the gap with spin–orbit coupling, each band edge is moved as the coupling moves it in r²SCAN.", "Excitons absorb light below this gap: by some tens of meV in a covalent semiconductor, by up to several tenths of an eV in an oxide, and by 1 to 4 eV where molecular ions or separate groups, such as NO₂⁻ or VO₄³⁻, hold them.", "The DFT code gives the quasiparticle levels, and our own scripts extrapolate them in plane waves and k-points and interpolate them onto a denser mesh of k-points."], "structure": {"cell": {"a": 3.64, "c": 6.004}, "sites": [["Be", "2b", "1/3", "2/3", 0], ["Se", "2b", "1/3", "2/3", 0.3738]], "relaxed_in": "r²SCAN", "starting_structure": "a calculated one from the Alexandria database"}, "values": {"band_gap_eV": 4.84, "gap_type": "indirect", "valence_top_at": "Γ", "conduction_bottom_at": "K", "least_direct_gap_eV": 5.71, "least_direct_gap_at": "Γ", "numerical_error_eV": 0.06, "quasiparticle_weight_at_valence_top": 0.81, "quasiparticle_weight_at_conduction_bottom": 0.83, "gap_between_the_same_states_in_r²SCAN_eV": 3.71, "gap_between_the_same_states_with_bare_exchange_eV": 9.7, "band_gap_with_spin_orbit_eV": 4.7, "least_direct_gap_with_spin_orbit_eV": 5.57}, "measured": ["Measured on BeSe (F-43m): band gap 4.0 eV.", "Measured on BeSe (F-43m): band gap 4.2 eV.", "Measured on BeSe (adamantine, F-43m): band gap 4.3 eV (300 K).", "Measured on BeSe (zincblende, F-43m): smallest direct gap 5.5 eV (direct gap at zone centre)."], "ground_state": {"method": "r²SCAN", "program": "dft", "energy_above_hull_meV_per_atom": 7, "band_gap_eV": 3.71, "magnetic_order": "none"}, "notes_on_the_results": {"notes": ["On 192 k-points, with the screening and the empty bands cut off at 100 eV, G₀W₀'s gap is an unconverged 4.47 eV. Extrapolating the mesh, from 81 and 192 points, changes that by 0.00 eV. Extrapolating the basis, by runs with harder PAW files and cutoffs of up to 400 eV on a coarser mesh, and by a remainder that is fitted to higher cutoffs in small cells, changes it by +0.37 eV. The numerical error is about ±0.06 eV, mostly from the basis.", "The remaining notes are on the crystal's structure and ground state.", "The crystal lies 7 meV per atom above another structure of this formula, one from the Materials Project in space group F-43m."]}, "run_times": {"this_property": ["G₀W₀@r²SCAN quasiparticle energies with their ground state, 5 runs (4 atoms): from 6 s (24 k-points, 174 bands, 100 eV screening cutoff) to 38 s (24 k-points, 676 bands, 260 eV screening cutoff) on 4 vCPUs (AMD EPYC), summing to 1.8 min.", "G₀W₀@r²SCAN quasiparticle energies with their ground state (4 atoms, 24 k-points, 1,271 bands, 400 eV screening cutoff): 54 s on 16 vCPUs (AMD EPYC).", "r²SCAN single point with band energies (4 atoms, 196 k-points, bands at 33 k-points): 5 s on 4 vCPUs (AMD EPYC).", "r²SCAN+SOC single point with band energies (4 atoms, 196 k-points, with a search for the band edges over many further k-points): 7 s on 4 vCPUs (AMD EPYC).", "Together these used 22 vCPU-minutes."]}}